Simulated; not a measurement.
{"formula": "Co3RhSe8", "space_group": "C2/m", "property": "relaxed structure and formation energy", "method": {"name": "r²SCAN+rVV10", "program": "dft", "known_error": "On layered crystals in our tests, it missed measured formation enthalpies by 0.08 eV per atom and volumes by 1.9% on average. Its competing phases and elements may have used any of our builds. Put on one zero, their energies agreed within 0.13 meV per atom in nine of ten, but about one magnetic run in fifty ended in another state."}, "notes": ["A learned potential took the relaxation's first steps, and DFT finished it. No distortion of lower symmetry was looked for, except any that an order of spins or orbitals brings, so the crystal may be unstable against one.", "The hull is built from a list of measured and predicted phases of these elements, in the same method. Most of those were relaxed by a learned potential and then loosely by DFT, which in a few left the potential's cell as it was.", "In our tests the cohesive energies of 22 transition metals missed by 0.4 eV per atom on average, and a compound carries its elements' errors in proportion.", "The states at the Fermi level are averaged over about 0.1 eV.", "A label such as Co1 counts that element's sites, in the structure's order.", "The formation energy is relative to ferromagnetic fcc Co (lower in r²SCAN+rVV10 than its usual form), fcc Rh and trigonal Se.", "Our list of phases has no other structure of this formula, so none was compared."], "structure": {"cell": {"a": 10.276, "b": 7.004, "c": 7.948, "beta": 130.32}, "sites": [["Co", "2a", 0, 0, 0], ["Co", "4f", 0.25, 0.25, 0.5], ["Rh", "2b", 0, 0.5, 0], ["Se", "4i", 0.0468, 0, 0.3335], ["Se", "4i", 0.4514, 0, 0.6547], ["Se", "8j", 0.2114, 0.2411, 0.1727]], "relaxed_in": "r²SCAN+rVV10", "before_relaxation": {"source": "a calculated one from the Alexandria database", "space_group": "C2/m", "cell": {"a": 10.374, "b": 7.078, "c": 8.008, "beta": 129.89}, "sites": [["Co", "2a", 0, 0, 0], ["Co", "4f", 0.25, 0.25, 0.5], ["Rh", "2b", 0, 0.5, 0], ["Se", "4i", 0.0489, 0, 0.3351], ["Se", "4i", 0.4491, 0, 0.652], ["Se", "8j", 0.2098, 0.2403, 0.1717]]}}, "values": {"formation_energy_eV_per_atom": -0.336, "energy_above_hull_meV_per_atom": 68, "cohesive_energy_eV_per_atom": 3.87, "band_gap_eV": 0.0, "states_at_fermi_level_per_eV_per_atom": 0.62, "unenhanced_sommerfeld_coefficient_mJ_per_K2_per_mol_of_atoms": 1.46, "density_g_per_cm3": 6.94, "volume_Å3_per_atom": 18.17, "magnetic_order": "none", "dimensions_of_bonding": 2, "is_polar": false, "nearest_neighbours_Å": {"Co–Se": 2.36, "Rh–Se": 2.45}, "neighbours": {"Co1": "6 Se at 2.37 Å [CoSe₆ octahedron, angles 85 to 95°]", "Co2": "6 Se (4 at 2.36 and 2 at 2.37 Å) [CoSe₆ octahedron, angles 84 to 96°]", "Rh": "6 Se (2 at 2.45 and 4 at 2.46 Å) [RhSe₆ octahedron, angles 85 to 95°]", "Se1": "3 Co at 2.37 Å", "Se2": "2 Co at 2.36 Å and 1 Rh at 2.45 Å", "Se3": "2 Co at 2.36 and 2.37 Å and 1 Rh at 2.46 Å"}, "shortest_distances_of_other_pairs_Å": {"Co–Co": 3.5, "Co–Rh": 3.5}, "lowest_mixture_of_other_formulas": [{"formula": "CoSe2", "space_group": "Pnnm", "share_of_atoms": 0.75, "formation_energy_eV_per_atom": -0.363, "structure_is_from": "the Materials Project"}, {"formula": "RhSe2", "space_group": "Pnma", "share_of_atoms": 0.25, "formation_energy_eV_per_atom": -0.525, "structure_is_from": "the Materials Project"}], "energy_above_that_mixture_meV_per_atom": 68}, "notes_on_the_results": {"notes": ["Through its 6 Se, each Co shares edges with 4 Co and 2 Rh. Through its 6 Se, Rh shares edges with 6 Co.", "The strongest bonds, judged by their lengths, form layers, and the shortest contact between those is Se–Se at 3.20 Å.", "No lower state came from starting with parallel or opposed spins."]}, "run_times": {"relaxation_and_ground_state": ["The learned potential PET-OMat, first guess at the structure, which DFT may not use (12 atoms): 11 s on 4 vCPUs (AMD EPYC).", "r²SCAN+rVV10 single point (12 atoms, 45 k-points, spin-polarised): 24 s on 4 vCPUs (Intel Xeon).", "r²SCAN+rVV10 single point, 15 runs (light settings): from 9 s (12 atoms, 192 k-points) to 56 s (24 atoms, 96 k-points, spin-polarised) on 16 vCPUs (AMD EPYC), summing to 6.0 min.", "r²SCAN+rVV10 relaxation, 2 runs (12 atoms): 22 s (392 k-points, 4 steps) and 33 s (180 k-points, 7 steps) on 16 vCPUs (AMD EPYC).", "r²SCAN+rVV10 single point with band energies (12 atoms, 192 k-points, bands at 334 k-points): 28 s on 16 vCPUs (AMD EPYC).", "Together these used 2.0 vCPU-hours."]}}